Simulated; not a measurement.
{"series": "Core levels after adsorption of compounds of Co on bare NiAl(110)", "what_changes": "the ligands", "about": "These values are gathered from the members' own records, and the series may have further members that aren't given here. A pair of members is compared in the methods that have both. The methods disagree on it if two put it in opposite orders, each by more than any stated margin, and it's otherwise too close to tell if one is within that margin. Signs are counted likewise. A percentage is null where the mean size is within the margin. Agreement between methods doesn't show that they're right.", "quantities": [{"quantity": "Co 2p3/2 binding energy from the Fermi level, in eV", "methods_and_checks": ["Plane-wave PAW DFT in VASP 6.6.1, as the difference of total energies with and without a core hole, corrected on a surface for the hole's periodic images. Each functional takes the same structure, which r²SCAN+rVV10 in our DFT code relaxed, mostly from a learned potential's proposal. Each element's binding energies are tied to one measured line, so the functionals' agreement on their size shows little, and it's their changes between members that test them. The runs have a frozen core, and on our test molecules r²SCAN's 2p shifts of Al, Si, P and S were on average 6 to 7% larger than all-electron PySCF's, by up to 0.6 eV, and some metals' were off by as large a share or more. A small shift whose initial- and final-state parts nearly cancel can be off by a larger one. A member with unlike atoms of an element gives the sort that its note names. Unless the quantity names an element, that atom can be of another element from one member to the next, as the one that binds comes first. Outside metals each face has its own zero, its vacuum level, so a change of binding energy between faces includes that of their potentials, and spectra wouldn't show it as it stands. Members can differ in their site and coverage, and their own records have the known errors."], "members": [{"member": "Co(CO)3(NO)", "note": "2p3/2 of Co in Co(CO)3(NO), bonded to 3 C and N, and to Al of the surface; its sort is unchecked against measurements", "r²SCAN": 779.68, "RPBE": 779.69, "PBEsol": 779.69}, {"member": "CoCp(CO)2", "note": "2p3/2 of Co in CoCp(CO)2, bonded to 7 C, and to Al of the surface; its sort is unchecked against measurements", "r²SCAN": 779.05, "RPBE": 779.06, "PBEsol": 779.09}], "agreement": {"margin": 0.1, "all methods": {"on_each_member's_sign": {"agree": 2, "disagree": 0}, "on_each_pair's_order": {"agree": 1, "disagree": 0}}, "RPBE against r²SCAN": {"on_each_member's_sign": {"agree": 2, "disagree": 0}, "on_each_pair's_order": {"agree": 1, "disagree": 0}, "mean_difference": 0.01, "mean_absolute_difference_as_percent_of_the_mean_size": 0.0, "mean_absolute_difference_in_changes_between_members_as_percent_of_their_mean_size": 0.0}, "PBEsol against r²SCAN": {"on_each_member's_sign": {"agree": 2, "disagree": 0}, "on_each_pair's_order": {"agree": 1, "disagree": 0}, "mean_difference": 0.025, "mean_absolute_difference_as_percent_of_the_mean_size": 0.0, "mean_absolute_difference_in_changes_between_members_as_percent_of_their_mean_size": 4.8}}}, {"quantity": "shift of the named atom's line from the free molecule's, in eV", "methods_and_checks": ["Plane-wave PAW DFT in VASP 6.6.1, as the difference of total energies with and without a core hole, corrected on a surface for the hole's periodic images. Each functional takes the same structure, which r²SCAN+rVV10 in our DFT code relaxed, mostly from a learned potential's proposal. Each element's binding energies are tied to one measured line, so the functionals' agreement on their size shows little, and it's their changes between members that test them. The runs have a frozen core, and on our test molecules r²SCAN's 2p shifts of Al, Si, P and S were on average 6 to 7% larger than all-electron PySCF's, by up to 0.6 eV, and some metals' were off by as large a share or more. A small shift whose initial- and final-state parts nearly cancel can be off by a larger one. A member with unlike atoms of an element gives the sort that its note names. Unless the quantity names an element, that atom can be of another element from one member to the next, as the one that binds comes first. Outside metals each face has its own zero, its vacuum level, so a change of binding energy between faces includes that of their potentials, and spectra wouldn't show it as it stands. Members can differ in their site and coverage, and their own records have the known errors."], "members": [{"member": "Co(CO)3(NO)", "note": "2p3/2 of Co in Co(CO)3(NO), bonded to 3 C and N, and to Al of the surface; counted from free Co(CO)3(NO)'s Co bonded to N and 3 C; its sort is unchecked against measurements", "r²SCAN": -3.26, "RPBE": -3.28, "PBEsol": -3.19}, {"member": "CoCp(CO)2", "note": "2p3/2 of Co in CoCp(CO)2, bonded to 7 C, and to Al of the surface; counted from free CoCp(CO)2's Co bonded to 7 C; its sort is unchecked against measurements", "r²SCAN": -2.6, "RPBE": -2.65, "PBEsol": -2.53}], "agreement": {"margin": 0.1, "all methods": {"on_each_member's_sign": {"agree": 2, "disagree": 0}, "on_each_pair's_order": {"agree": 1, "disagree": 0}}, "RPBE against r²SCAN": {"on_each_member's_sign": {"agree": 2, "disagree": 0}, "on_each_pair's_order": {"agree": 1, "disagree": 0}, "mean_difference": -0.035, "mean_absolute_difference_as_percent_of_the_mean_size": 1.2, "mean_absolute_difference_in_changes_between_members_as_percent_of_their_mean_size": 4.5}, "PBEsol against r²SCAN": {"on_each_member's_sign": {"agree": 2, "disagree": 0}, "on_each_pair's_order": {"agree": 1, "disagree": 0}, "mean_difference": 0.07, "mean_absolute_difference_as_percent_of_the_mean_size": 2.4, "mean_absolute_difference_in_changes_between_members_as_percent_of_their_mean_size": 0.0}}}, {"quantity": "O 1s binding energy from the Fermi level, in eV", "methods_and_checks": ["Plane-wave PAW DFT in VASP 6.6.1, as the difference of total energies with and without a core hole, corrected on a surface for the hole's periodic images. Each functional takes the same structure, which r²SCAN+rVV10 in our DFT code relaxed, mostly from a learned potential's proposal. Each element's binding energies are tied to one measured line, so the functionals' agreement on their size shows little, and it's their changes between members that test them. The runs have a frozen core, and on our test molecules r²SCAN's 2p shifts of Al, Si, P and S were on average 6 to 7% larger than all-electron PySCF's, by up to 0.6 eV, and some metals' were off by as large a share or more. A small shift whose initial- and final-state parts nearly cancel can be off by a larger one. A member with unlike atoms of an element gives the sort that its note names. Unless the quantity names an element, that atom can be of another element from one member to the next, as the one that binds comes first. Outside metals each face has its own zero, its vacuum level, so a change of binding energy between faces includes that of their potentials, and spectra wouldn't show it as it stands. Members can differ in their site and coverage, and their own records have the known errors."], "members": [{"member": "Co(CO)3(NO)", "note": "1s of O in Co(CO)3(NO), bonded to N, and to Al of the surface; its sort is unchecked against measurements", "r²SCAN": 530.33, "RPBE": 530.37, "PBEsol": 530.54}, {"member": "CoCp(CO)2", "note": "1s of O in CoCp(CO)2, bonded to C; its sort is unchecked against measurements", "r²SCAN": 531.27, "RPBE": 531.26, "PBEsol": 531.38}], "agreement": {"margin": 0.1, "all methods": {"on_each_member's_sign": {"agree": 2, "disagree": 0}, "on_each_pair's_order": {"agree": 1, "disagree": 0}}, "RPBE against r²SCAN": {"on_each_member's_sign": {"agree": 2, "disagree": 0}, "on_each_pair's_order": {"agree": 1, "disagree": 0}, "mean_difference": 0.015, "mean_absolute_difference_as_percent_of_the_mean_size": 0.0, "mean_absolute_difference_in_changes_between_members_as_percent_of_their_mean_size": 5.3}, "PBEsol against r²SCAN": {"on_each_member's_sign": {"agree": 2, "disagree": 0}, "on_each_pair's_order": {"agree": 1, "disagree": 0}, "mean_difference": 0.16, "mean_absolute_difference_as_percent_of_the_mean_size": 0.0, "mean_absolute_difference_in_changes_between_members_as_percent_of_their_mean_size": 10.6}}}, {"quantity": "C 1s binding energy from the Fermi level, in eV", "methods_and_checks": ["Plane-wave PAW DFT in VASP 6.6.1, as the difference of total energies with and without a core hole, corrected on a surface for the hole's periodic images. Each functional takes the same structure, which r²SCAN+rVV10 in our DFT code relaxed, mostly from a learned potential's proposal. Each element's binding energies are tied to one measured line, so the functionals' agreement on their size shows little, and it's their changes between members that test them. The runs have a frozen core, and on our test molecules r²SCAN's 2p shifts of Al, Si, P and S were on average 6 to 7% larger than all-electron PySCF's, by up to 0.6 eV, and some metals' were off by as large a share or more. A small shift whose initial- and final-state parts nearly cancel can be off by a larger one. A member with unlike atoms of an element gives the sort that its note names. Unless the quantity names an element, that atom can be of another element from one member to the next, as the one that binds comes first. Outside metals each face has its own zero, its vacuum level, so a change of binding energy between faces includes that of their potentials, and spectra wouldn't show it as it stands. Members can differ in their site and coverage, and their own records have the known errors."], "members": [{"member": "Co(CO)3(NO)", "note": "1s of C in Co(CO)3(NO), bonded to O and Co, and to Ni of the surface; its sort is unchecked against measurements", "r²SCAN": 285.75, "RPBE": 285.65, "PBEsol": 285.87}, {"member": "CoCp(CO)2", "note": "1s of C in CoCp(CO)2, bonded to O and Co, and to Ni of the surface; its sort is unchecked against measurements", "r²SCAN": 285.7, "RPBE": 285.63, "PBEsol": 285.85}], "agreement": {"margin": 0.1, "all methods": {"on_each_member's_sign": {"agree": 2, "disagree": 0}, "on_each_pair's_order": {"agree": 0, "disagree": 0, "too_close_to_tell": 1}}, "RPBE against r²SCAN": {"on_each_member's_sign": {"agree": 2, "disagree": 0}, "on_each_pair's_order": {"agree": 0, "disagree": 0, "too_close_to_tell": 1}, "mean_difference": -0.085, "mean_absolute_difference_as_percent_of_the_mean_size": 0.0, "mean_absolute_difference_in_changes_between_members_as_percent_of_their_mean_size": null}, "PBEsol against r²SCAN": {"on_each_member's_sign": {"agree": 2, "disagree": 0}, "on_each_pair's_order": {"agree": 0, "disagree": 0, "too_close_to_tell": 1}, "mean_difference": 0.135, "mean_absolute_difference_as_percent_of_the_mean_size": 0.0, "mean_absolute_difference_in_changes_between_members_as_percent_of_their_mean_size": null}}}, {"quantity": "shift from the substrate's own line, of a surface atom that the species has changed, in eV", "methods_and_checks": ["Plane-wave PAW DFT in VASP 6.6.1, as the difference of total energies with and without a core hole, corrected on a surface for the hole's periodic images. Each functional takes the same structure, which r²SCAN+rVV10 in our DFT code relaxed, mostly from a learned potential's proposal. Each element's binding energies are tied to one measured line, so the functionals' agreement on their size shows little, and it's their changes between members that test them. The runs have a frozen core, and on our test molecules r²SCAN's 2p shifts of Al, Si, P and S were on average 6 to 7% larger than all-electron PySCF's, by up to 0.6 eV, and some metals' were off by as large a share or more. A small shift whose initial- and final-state parts nearly cancel can be off by a larger one. A member with unlike atoms of an element gives the sort that its note names. Unless the quantity names an element, that atom can be of another element from one member to the next, as the one that binds comes first. Outside metals each face has its own zero, its vacuum level, so a change of binding energy between faces includes that of their potentials, and spectra wouldn't show it as it stands. Members can differ in their site and coverage, and their own records have the known errors."], "members": [{"member": "Co(CO)3(NO)", "note": "2p3/2 of surface Ni bonded to 6 Al and 4 Ni, and to N of the species; its sort is unchecked against measurements", "r²SCAN": 0.19, "RPBE": 0.16, "PBEsol": 0.15}, {"member": "CoCp(CO)2", "note": "2p3/2 of surface Ni bonded to 6 Al and 4 Ni, and to C of the species; its sort is unchecked against measurements", "r²SCAN": 0.45, "RPBE": 0.41, "PBEsol": 0.4}], "agreement": {"margin": 0.1, "all methods": {"on_each_member's_sign": {"agree": 2, "disagree": 0}, "on_each_pair's_order": {"agree": 1, "disagree": 0}}, "RPBE against r²SCAN": {"on_each_member's_sign": {"agree": 2, "disagree": 0}, "on_each_pair's_order": {"agree": 1, "disagree": 0}, "mean_difference": -0.035, "mean_absolute_difference_as_percent_of_the_mean_size": 10.9, "mean_absolute_difference_in_changes_between_members_as_percent_of_their_mean_size": 3.8}, "PBEsol against r²SCAN": {"on_each_member's_sign": {"agree": 2, "disagree": 0}, "on_each_pair's_order": {"agree": 1, "disagree": 0}, "mean_difference": -0.045, "mean_absolute_difference_as_percent_of_the_mean_size": 14.1, "mean_absolute_difference_in_changes_between_members_as_percent_of_their_mean_size": 3.8}}}]}